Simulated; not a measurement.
{"formula": "CaSiO3", "space_group": "C2/c", "property": "point defect", "of": {"defect": "Dy on Ca's site", "site": ["Ca", "8f", 0.0869, 0.2407, 0.499]}, "method": {"name": "HSE06 supercell at one k-point, with the atoms held where r²SCAN left them after a search in PBEsol, and corrected for its size, with the 4f electrons of Dy held in the core, as many as Dy³⁺ has", "program": "VASP 6.6.1, with our DFT code for the band gap and the permittivities, and pydefect 0.10.1 for the correction", "known_error": "This sort of defect wasn't checked systematically, but donors' levels deeper than 0.1 eV were 0.3 eV from measured ones on average, and anion vacancies' 0.5 eV; any level at which the 4f shell of Dy gains or loses an electron is missing, and so is any charge that needs one."}, "notes": ["Charges from +1 to −1 were calculated, in a supercell of 90 atoms whose images lie 10.5 Å apart. There, at one mean-value k-point, away from Γ, VASP relaxed twelve defect structures with PBEsol, and then, with r²SCAN, the best at each charge that the defect held. A relaxation stops, often at its first step in the second functional, once it is predicted to gain under 4 meV more in the first or 8 meV in the second, and that gain is counted. One that runs out of steps may have up to 50 meV left. The size correction (after Kumagai and Oba) uses a static permittivity of 7.6 to 10.4 by axis. Of two sites it is on the one that is lowest at a charge of +1, by 0.17 eV in PBEsol. Its other charges were started only there, and on another site its levels may differ.", "This Dy has its usual valence at a charge of +1, so at −1 the last electrons may be trapped on the host's atoms beside it. Only the nearest neighbours are listed, so longer bonds may be left out.", "The remaining notes are on the crystal's structure and ground state.", "A real form can lie above another if it is made at high pressure or temperature. DFT can also misrank two forms, as r²SCAN puts rutile above anatase, and hcp Co above bcc.", "The gap in r²SCAN is typically 20 to 30% too narrow, by our tests."], "caution": "Some of these results are doubtful; see the notes after them.", "values": {"host_band_gap_eV": 6.54, "stable_charges": [1, -1], "transition_levels": [{"charges": "+1/-1", "above_valence_band_eV": 5.73, "below_conduction_band_eV": 0.81}]}, "structure": {"cell": {"a": 11.806, "b": 6.846, "c": 10.513, "beta": 111.26}, "sites": [["Ca", "4c", 0.25, 0.25, 0], ["Ca", "8f", 0.0869, 0.2407, 0.499], ["Si", "4e", 0, 0.8407, 0.25], ["Si", "8f", 0.1281, 0.4528, 0.2447], ["O", "4e", 0, 0.3581, 0.25], ["O", "8f", 0.0499, 0.0558, 0.8948], ["O", "8f", 0.1116, 0.3061, 0.7477], ["O", "8f", 0.1277, 0.4043, 0.096], ["O", "8f", 0.2293, 0.3989, 0.3876]], "relaxed_in": "r²SCAN", "starting_structure": "a measured one from the Crystallography Open Database"}, "ground_state": {"method": "r²SCAN", "program": "our DFT code", "energy_above_hull_meV_per_atom": 17, "magnetic_order": "none"}, "notes_on_the_results": {"notes": ["VASP then ran HSE06 on four of the defect's structures and on the perfect cell, with the atoms held. Those are the states that were stable in r²SCAN or might become so, and the hybrid hasn't tested any other charge. The valence-band top is the perfect cell's highest level, moved by r²SCAN's step from its k-point to the true top, and the gap of 6.5 eV is HSE06's by our DFT code.", "As the Fermi level rises through the gap, the defect's charge goes from +1 to −1. (+1/−1) lies 5.73 eV above the valence-band top and 0.81 eV below the conduction-band bottom. It takes more than one electron at once (negative U), and there the charge 0 lies 0.73 eV higher by a hydrogen-like estimate.", "Counting from the valence-band top, the study from r²SCAN's energies, in the same gap, has (+1/−1) at 5.70 eV.", "At a charge of +1, it has 8 O at 2.17 to 2.56 Å, where Ca had 8 O at 2.27 to 2.61 Å. At a charge of −1, it has 7 O at 2.16 to 2.72 Å, where Ca had 8 O at 2.27 to 2.61 Å (of which 1 O is now 3.17 Å away), and lies 0.4 Å off the site, and one O atom has moved 1.6 Å off its site.", "The 4f electrons of Dy are held in the core, so any band edge, level or trapping that they would bring is left out. At a charge of −1 the extra electrons spread widely from each of the search's usual starting structures that settled in PBEsol, whose conduction band lies too low. So four distorted starting structures were relaxed again at a k-point where that band lies 0.66 eV higher. The lowest structure that kept those electrons localised was relaxed in r²SCAN at the usual k-point, and kept them there too.", "HSE06 often makes so wide a gap too narrow, by a few tenths of an eV or, in the widest, by over 2 eV, so levels may lie further from one edge or both than is given, and one just inside the true gap may be missed.", "The remaining notes are on the crystal's structure and ground state.", "The crystal lies 17 meV per atom above another structure of this formula, a measured one (COD 9005777) in space group P-1."]}, "run_times": {"this_property": ["Our DFT code, r²SCAN single point (30 atoms, 24 k-points): 11 s on 4 vCPUs (AMD EPYC).", "Our DFT code, HSE06 single point with band energies (30 atoms, 15 k-points, bands at 1 k-point): 64 s on 16 vCPUs (AMD EPYC).", "Our DFT code, r²SCAN single point with band energies (30 atoms, 63 k-points, bands at 4 k-points): 11 s on 16 vCPUs (AMD EPYC).", "Our DFT code, r²SCAN DFPT Γ-point phonons, permittivity and Born charges with their ground state (30 atoms, 24 k-points, further k-points of its own for the field's response): 6 s on one H100 GPU.", "pydefect, finite-size charge corrections, 17 runs: 2 to 4 s each on 4 vCPUs (AMD EPYC), summing to 43 s.", "Its runs, timed or not, include those on the perfect crystal, and the semilocal search for the defect's structures."]}}